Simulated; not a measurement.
{"formula": "HfZrC2", "space_group": "P4/mmm", "property": "electron–phonon coupling and superconductivity", "method": {"name": "Harmonic phonons and their coupling to the electrons by linear response in PBEsol, with spin–orbit coupling, and then the isotropic Eliashberg equations, with an assumed μ* of 0.13, the conventional value (arXiv:cond-mat/9604124), which we take at the phonons' root mean square energy", "program": "dft", "known_error": "In our tests on 11 heavy superconductors it gave 0.4 to 3.4 times the measured transition temperatures, and typically 0.8 times."}, "notes": ["The mesh of phonons stands for a supercell 13 Å wide. The electrons' smearing of 0.4 eV, with which the phonons were calculated, can hide a weak charge-density wave. For the sums over the Fermi surface, the phonons and their coupling were interpolated onto a much denser mesh.", "A transition temperature of zero means that none was found down to 0.1 K.", "It's in PBEsol since we don't run r²SCAN's linear response with spin–orbit coupling."], "caution": "Some of these results are doubtful; see the notes after them.", "values": {"electron_phonon_coupling_lambda": 0.16, "lambda_by_the_element_that_moves": {"Hf": 0.03, "Zr": 0.03, "C": 0.1}, "three_lowest_branches_share_of_lambda_percent": 21, "most_strongly_coupled_share_of_the_zone_that_gives_half_of_lambda_percent": 13, "superconducting_temperature_K": 0.0, "superconducting_temperature_at_other_mu_star_K": {"0.10": 0, "0.16": 0}, "superconducting_temperature_anisotropic_K": 0.0, "sommerfeld_coefficient_with_phonon_enhancement_mJ_per_K2_per_mol_of_formula_units": 1.4, "states_of_both_spins_at_fermi_level_per_eV_per_atom": 0.13, "plasma_energy_eV": 3.1, "root_mean_square_fermi_speed_1e6_m_per_s": 0.61, "coupling_weighted_logarithmic_mean_phonon_energy_meV": 41, "coupling_weighted_root_mean_square_phonon_energy_meV": 52, "lambda_times_mean_square_phonon_energy_meV2": 450, "phonon_energy_below_which_half_of_lambda_lies_meV": 58, "highest_phonon_energy_meV": 85}, "structure": {"cell": {"a": 3.306, "c": 4.676}, "sites": [["Hf", "1a", 0, 0, 0], ["Zr", "1d", 0.5, 0.5, 0.5], ["C", "1b", 0, 0, 0.5], ["C", "1c", 0.5, 0.5, 0]], "relaxed_in": "r²SCAN", "starting_structure": "a calculated one from the Materials Project"}, "ground_state": {"method": "r²SCAN", "program": "dft", "energy_above_hull_meV_per_atom": 5, "magnetic_order": "none"}, "notes_on_the_results": {"notes": ["The values aren't for the structure given, but for the one to which it relaxes again in PBEsol without spin–orbit coupling, where its volume is 2.4% smaller.", "With an eighth of the points on the mesh for the Fermi surface, λ comes out 3% higher. The full mesh's density of states is within 3% of the converged one. The phonons' own mesh wasn't refined."]}, "run_times": {"this_property": ["PBEsol single point (4 atoms, 245 k-points): 2 s on 4 vCPUs (AMD EPYC 9R45).", "PBEsol relaxation, 2 runs (4 atoms): 6 s (720 k-points, 5 steps) and 22 s (3,920 k-points, 4 steps) on 4 vCPUs.", "PBEsol+SOC DFPT electron–phonon coupling with its ground state, Boltzmann resistivity and Eliashberg equations (4 atoms, 864 k-points, 32-point q-mesh, 10,976-point fine k- and q-mesh): 11 min on 60 vCPUs (Intel Xeon).", "Together these used 12 vCPU-hours."]}}